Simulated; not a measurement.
{"formula": "Ba2Y2O5", "space_group": "C2/m", "property": "Raman spectrum", "method": {"name": "harmonic modes at Γ, from force constants, Born charges and Raman tensors by perturbation theory in r²SCAN, with Placzek's formula for a powder's areas at 532 nm and 300 K, off resonance", "program": "The DFT code, with our own scripts for the modes, their symmetries and their areas", "known_error": "In our tests on 40 insulators, half of 110 measured Raman lines were met within 1.4%, and nine in ten within 7%; the line of largest area was the one that is measured strongest in 8 of 10 crystals (whose spectra we took from memory), and no efficiency was set against a measured one."}, "notes": ["Strongest means of largest area. Widths aren't calculated, and a narrow line may stand taller.", "Only a few kinds of bond are examined in naming a mode's motion, so it may also stretch others.", "The remaining notes are on the crystal's structure and ground state.", "The gap in r²SCAN is typically 20 to 30% too narrow, by our tests."], "caution": "The crystal's structure or ground state is in some doubt; see the notes after the results.", "structure": {"cell": {"a": 12.346, "b": 4.299, "c": 7.082, "beta": 123.71}, "sites": [["Ba", "4i", 0.3702, 0, 0.0214], ["Y", "4i", 0.1125, 0, 0.4132], ["O", "2a", 0, 0, 0], ["O", "4i", 0.1133, 0, 0.7265], ["O", "4i", 0.3442, 0, 0.6188]], "relaxed_in": "r²SCAN", "starting_structure": "a calculated one from the Alexandria database"}, "values": {"lines_allowed_by_symmetry": 12, "strongest_line_cm-1": 202, "strongest_line_percent_of_area": 34, "strongest_line_efficiency_1e-9_per_cm_per_sr": 110, "total_efficiency_1e-9_per_cm_per_sr": 320, "lines": [{"frequency_cm-1": 86, "symmetry": "Ag", "area_percent_of_strongest": 22, "kinetic_energy_and_motion": "Ba 91%"}, {"frequency_cm-1": 101, "symmetry": "Bg", "area_percent_of_strongest": 18, "kinetic_energy_and_motion": "Ba 96%"}, {"frequency_cm-1": 134, "symmetry": "Ag", "area_percent_of_strongest": 18, "kinetic_energy_and_motion": "Ba 68%, Y 29%"}, {"frequency_cm-1": 174, "symmetry": "Bg", "area_percent_of_strongest": 11, "kinetic_energy_and_motion": "Y 90%"}, {"frequency_cm-1": 197, "symmetry": "Ag", "area_percent_of_strongest": 7, "kinetic_energy_and_motion": "Y 71%, Ba 25%"}, {"frequency_cm-1": 202, "symmetry": "Bg", "area_percent_of_strongest": 100, "kinetic_energy_and_motion": "O 90%"}, {"frequency_cm-1": 213, "symmetry": "Ag", "area_percent_of_strongest": 25, "kinetic_energy_and_motion": "Y 62%, O 22%, Ba 16%"}, {"frequency_cm-1": 287, "symmetry": "Ag", "area_percent_of_strongest": 18, "kinetic_energy_and_motion": "O 84%, Y 15%"}, {"frequency_cm-1": 354, "symmetry": "Ag", "area_percent_of_strongest": 15, "kinetic_energy_and_motion": "O 91%; stretches Y–O"}, {"frequency_cm-1": 372, "symmetry": "Ag", "area_percent_of_strongest": 10, "kinetic_energy_and_motion": "O 96%; stretches Y–O"}, {"frequency_cm-1": 464, "symmetry": "Bg", "area_percent_of_strongest": 37, "kinetic_energy_and_motion": "O 97%; stretches Y–O"}, {"frequency_cm-1": 482, "symmetry": "Ag", "area_percent_of_strongest": 10, "kinetic_energy_and_motion": "O 99%; stretches Y–O"}], "optical_modes_by_where_symmetry_allows_them": {"Raman": "8Ag + 4Bg", "infrared": "4Au + 8Bu"}, "mean_electronic_permittivity": 3.91}, "ground_state": {"method": "r²SCAN", "program": "dft", "energy_above_hull_meV_per_atom": 56, "magnetic_order": "none"}, "notes_on_the_results": {"notes": ["In the vibration at 202 cm⁻¹, with the largest move of an atom taken as 0.1 Å, the first-order changes of length include −0.08 to +0.08 Å for Ba–O (2.66 to 2.99 Å long, and changing most at 2.73).", "For the three strongest lines, the sites with at least 15% of the kinetic energy are: O2 (90%) in the Bg line at 202 cm⁻¹; O3 (97%) in the Bg line at 464 cm⁻¹; Y (62%), O3 (18%) and Ba (16%) in the Ag line at 213 cm⁻¹. An element's sites are numbered in the structure's order.", "A separate calculation of its harmonic spectrum, by frozen waves, found no imaginary mode at its own wavevectors.", "The remaining notes are on the crystal's structure and ground state.", "Another structure of this formula, one built by analogy in space group Pbam, lies 5 meV per atom below the crystal."]}, "run_times": {"this_property": ["r²SCAN DFPT Γ-point phonons, permittivity and Born charges with their ground state (9 atoms, 72 k-points, further k-points of its own for the field's response): 19 s on 16 vCPUs (AMD EPYC).", "r²SCAN DFPT Raman tensors and χ⁽²⁾ with their ground state (9 atoms, 48 k-points, 144-point k-mesh for the density and further k-points of its own for the field's response): 34 s on 16 vCPUs (AMD EPYC).", "Together these used 14 vCPU-minutes."]}}